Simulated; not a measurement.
{"formula": "Y5Ir2Pb", "space_group": "I4/mcm", "property": "magnetic moments under pressure", "method": {"name": "r²SCAN, from cells of slightly less and more volume with the shape and atoms relaxed, at 0 K", "program": "dft", "known_error": "In our tests of r²SCAN on three strongly magnetic metals, the net moment's fall with pressure was within 12% of the measured one in two of them, but three times too small in YFe₂, and in 29 crystals whose d ln m/d ln V was 1 or more, another meta-GGA found no magnetic order in half, and typically differed by a factor of two in the rest."}, "notes": ["The values leave out spin–orbit coupling."], "caution": "Some of these results are doubtful; see the notes after them.", "structure": {"cell": {"a": 7.749, "c": 13.789}, "sites": [["Y", "4c", 0, 0, 0], ["Y", "16l", 0.1585, 0.6585, 0.1322], ["Ir", "8h", 0.36, 0.86, 0], ["Pb", "4a", 0, 0, 0.25]], "relaxed_in": "r²SCAN", "starting_structure": "a calculated one from the Materials Cloud three-dimensional crystals database, as copied in the data set Massive Atomic Diversity"}, "values": {"log_moment_slope_with_log_volume": null, "hydrostatic_bulk_modulus_GPa": 63.5}, "ground_state": {"method": "r²SCAN", "program": "dft", "energy_above_hull_meV_per_atom": 23, "magnetic_order": "ferromagnetic", "kind_of_order_is_decided_in_this_method": false}, "notes_on_the_results": {"notes": ["With 2% less and more volume (steps of 0.02 in ln V), and the shape and atoms relaxed, in the same magnetic order, the pressure changes by +1.33 and −1.21 GPa, which is a bulk modulus of 63.5 GPa. Each 1% of volume changes a by 0.23% and c by 0.54%.", "The integral of the spin density's size, which is 0.09 μB per atom, changes by −2.79% when squeezed and by +0.76% when stretched. Those make no single slope, as where the spin state changes. The squeezed side alone gives a d ln m/d ln V of 1.40 and the stretched side 0.38, and neither counts as a result.", "The remaining notes are on the crystal's structure and ground state.", "The magnetic order is undecided, since the lowest states are too close to rank with confidence. DFT often gives a metal weak moments that the real one lacks, so this one's may not be real."]}, "run_times": {"this_property": ["r²SCAN relaxation in a fixed cell, 7 runs (16 atoms, 245 k-points, spin-polarised): from 44 s to 88 s (both of those: 4 steps) on 16 vCPUs (AMD EPYC), summing to 6.1 min."]}}